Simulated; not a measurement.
{"formula": "Ca3SeS2", "space_group": "P-3m1", "property": "relaxed structure and formation energy", "method": {"name": "r²SCAN", "program": "dft", "known_error": "On compounds other than oxides and halides in our tests, it missed measured formation enthalpies by 0.06 eV per atom and volumes by 1.6% on average. Its competing phases and elements may have used any of our builds. Put on one zero, their energies agreed within 0.13 meV per atom in nine of ten, but about one magnetic run in fifty ended in another state."}, "notes": ["A learned potential took the relaxation's first steps, and DFT finished it. No distortion of lower symmetry was looked for, except any that an order of spins or orbitals brings, so the crystal may be unstable against one.", "The hull is built from a list of measured and predicted phases of these elements, in the same method. Most of those were relaxed by a learned potential and then loosely by DFT, which in a few left the potential's cell as it was.", "A label such as Ca1 counts that element's sites, in the structure's order.", "The formation energy is relative to fcc Ca, trigonal Se and orthorhombic S₈.", "Our list of phases has no other structure of this formula, so none was compared.", "The gap in r²SCAN is typically 20 to 30% too narrow, by our tests."], "structure": {"cell": {"a": 4.083, "c": 10.008}, "sites": [["Ca", "1a", 0, 0, 0], ["Ca", "2d", "1/3", "2/3", 0.3255], ["Se", "1b", 0, 0, 0.5], ["S", "2d", "1/3", "2/3", 0.8372]], "relaxed_in": "r²SCAN", "before_relaxation": {"source": "a calculated one from the Open Quantum Materials Database", "space_group": "P-3m1", "cell": {"a": 4.089, "c": 10.029}, "sites": [["Ca", "1a", 0, 0, 0], ["Ca", "2d", "1/3", "2/3", 0.3251], ["Se", "1b", 0, 0, 0.5], ["S", "2d", "1/3", "2/3", 0.8372]]}}, "values": {"formation_energy_eV_per_atom": -2.409, "energy_above_hull_meV_per_atom": 7, "cohesive_energy_eV_per_atom": 4.86, "band_gap_eV": 2.56, "gap_is_direct": false, "least_direct_gap_eV": 3.32, "density_g_per_cm3": 3.03, "volume_Å3_per_atom": 24.08, "magnetic_order": "none", "dimensions_of_bonding": 3, "is_polar": false, "nearest_neighbours_Å": {"Ca–S": 2.86, "Ca–Se": 2.93}, "neighbours": {"Ca1": "6 S at 2.87 Å [CaS₆ octahedron]", "Ca2": "3 S at 2.86 Å and 3 Se at 2.93 Å [CaS₃Se₃ octahedron]", "Se": "6 Ca at 2.93 Å", "S": "6 Ca (3 at 2.86 and 3 at 2.87 Å)"}, "lowest_mixture_of_other_formulas": [{"formula": "CaS", "space_group": "Fm-3m", "share_of_atoms": 0.667, "formation_energy_eV_per_atom": -2.461, "structure_is_from": "the Materials Project"}, {"formula": "CaSe", "space_group": "Fm-3m", "share_of_atoms": 0.333, "formation_energy_eV_per_atom": -2.324, "structure_is_from": "the Materials Project"}], "energy_above_that_mixture_meV_per_atom": 7}, "notes_on_the_results": {"notes": ["Through its 6 S, Ca1 shares edges with 12 Ca, and corners with 6 Ca (Ca–S–Ca 180°). Through its 3 Se and 3 S, Ca2 shares edges with 12 Ca, and corners with 6 Ca (Ca–S/Se–Ca 180°).", "The relaxed crystal is itself among the listed phases, one from OQMD.", "No moments survive from a start with parallel spins.", "The band gap is indirect, from Γ to M. The least direct gap lies at M."]}, "run_times": {"relaxation_and_ground_state": ["The learned potential PET-MAD, first guess at the structure, which DFT may not use (6 atoms): 13 s on 4 vCPUs (AMD EPYC).", "r²SCAN single point, 2 runs (6 atoms): 6 s (72 k-points, spin-polarised) and 8 s (243 k-points) on 4 vCPUs (AMD EPYC).", "r²SCAN relaxation (6 atoms, 72 k-points, 5 steps): 9 s on 4 vCPUs (AMD EPYC).", "r²SCAN single point with band energies, 2 runs (6 atoms, 72 k-points): 5 s (bands at 11 k-points) and 10 s (bands at 58 k-points) on 4 vCPUs (AMD EPYC).", "Together these used 3.4 vCPU-minutes."]}}